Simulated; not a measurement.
{"title": "On fluorinated α-Al₂O₃(0001), with 15.3 F per nm², one Al atom takes 3 Cl in exchange for the surface's halide", "sort": "ligand exchange", "process": "A model of a step in thermal atomic layer etching. Materials and reagents are varied systematically, so this pair needn't be a known or workable etch.", "surface": "fluorinated α-Al₂O₃(0001), with 15.3 F per nm². The reacting atom is one of the top Al atoms, chosen for its bonds to F. It starts with 3 O and 3 F as neighbours, of which no F is terminal.", "notation": "Each energy is that of its equation's right side less the left, so it's negative where energy is released. What isn't in square brackets is a gas.", "series": [{"series": "On fluorides and fluorinated surfaces, a metal atom takes 3 Cl in exchange for the surface's halide", "what_changes": "the surface", "here": "fluorinated α-Al₂O₃(0001), with 15.3 F per nm²"}, {"series": "On surfaces of Al₂O₃ that end in a halide, a metal atom takes 3 Cl in exchange for the surface's halide", "what_changes": "the face or the site", "here": "fluorinated α-Al₂O₃(0001), with 15.3 F per nm²"}, {"series": "On fluorinated α-Al₂O₃(0001), with 15.3 F per nm², one Al atom takes 3 of an anionic ligand in exchange for the surface's halide", "what_changes": "the ligand", "here": "Cl"}, {"series": "On fluorinated α-Al₂O₃(0001), with 15.3 F per nm², one Al atom takes one Cl after another", "what_changes": "their number", "here": 3}, {"series": "On fluorides and fluorinated surfaces, a metal atom takes as many Cl as its valence", "what_changes": "the surface", "here": "fluorinated α-Al₂O₃(0001), with 15.3 F per nm²"}], "method": {"slab": "The slab was cut from the bulk crystal, with 4 Al–O₃–Al layers, of which the lowest is held. Each outer Al and its three O were replaced by three F. Its back has the same ending, which is held too. For this record DFT relaxed all but the 28 held atoms of the slab's 126 (Al₄₂O₄₂F₄₂), in a periodic cell of 12.58 by 12.58 Å at 120° (1.37 nm²) that is 25 Å high.", "dft": "Plane-wave PAW DFT in our DFT code, with a cutoff of 570 eV (around which the plane waves fade out), the Γ point alone, Gaussian smearing of 0.02 eV and a dipole correction. Each gas is one molecule in a box, at the same cutoff. Structures were converged on r²SCAN+rVV10's own forces, to 0.03 eV/Å unless a doubt says otherwise, by our optimiser, in which a learned potential only chooses the next point. Each energy is then a single point with a search for lower electronic states, magnetic ones included. The values in HSE06-D3(BJ), rev-vdW-DF2, RPBE and ωB97M-V are such single points on r²SCAN+rVV10's structures, and not those methods' own minima or saddles. RPBE has no dispersion term, so can put a state that dispersion binds, as it does a large adsorbed molecule, far too high.", "search": "Each changed surface was searched with the potential PET-MAD-S 1.6, learned from r²SCAN without spin, with D3(BJ) added, in 432 to 480 relaxations from random starts, short hot dynamics, ligands placed anew and hops of anions. Only forms in which every ligand is whole and bonded to the reacting atom, and no other metal atom has moved by over 1.6 Å, were counted. Those counts include a deeper search, from new starts and with more moves of anions, for the surface with 2 Cl on its Al atom and 2 F fewer, the surface with 3 Cl on its Al atom and 3 F fewer and the surface without its Al atom and 3 F. The vacancy was also searched without the limit on moves, which gained 0.1 eV at most. Molecules' shapes and spins were searched with the learned potential OrbMol-v2. DFT relaxed the lowest one or few of each, and its own lowest is given. A lower form may exist."}, "known_errors": ["This sort missed our check against the temperatures at which chlorosilanes and TiCl₄ begin to etch fluoride powders, which tests only an order. Over 17 cases, the energy of an atom's whole removal from one flat face in r²SCAN+rVV10 put 28 of 38 like pairs (74%) in the measured order, where the mark was 75% and chance gives 50%. Those cases rest on seven slabs, and no other ligand or sort of surface was tested.", "A search with twice the effort and another seed led DFT to a form of one of the changed surfaces over 0.1 eV lower in 11 of 46 repeated cases (by up to 1.33 eV). Those repeats were made without any deeper search. On halides, slabs with 1.5 to 2.1 times the atoms changed 12 cases' energies by 0.076 eV on average (2.1% of their mean size), and by at most 0.22. VASP, on the same structures and where it found the same total moments, changed 26 cases' energies by 0.035 eV on average (1.3% of their mean size), and by at most 0.18. A finer k-mesh changed 24 cases' energies by 0.007 eV on average (0.2% of their mean size), and by at most 0.08.", "With two or more ligands on the atom, one search alone can miss a far lower form. ", "Molecules and crystals passed our check of the changes between like cases, against measured or tabulated enthalpies, which include the vibrations that these energies lack. r²SCAN+rVV10's mean errors, with their shares of the enthalpies' mean size, were 0.17 eV (5%) for 19 sublimations of halides, 0.10 eV (9%) for 13 gaseous dimers and adducts, 0.31 eV (33%) for 9 gas reactions that each exchange two to four F for Cl (half of it from InF₃ alone) and 0.33 eV (35%) for 4 reactions that form gaseous acetylacetonates. In the first two groups its values mostly lie above the enthalpies. On r²SCAN+rVV10's structures the four shares were 4, 8, 50 and 52% in HSE06-D3(BJ); 11, 10, 39 and 46% in rev-vdW-DF2; 43, 42, 41 and 53% in RPBE; 4, 5, 35 and 24% in ωB97M-V.", "Energies are electronic ones, extrapolated to no smearing, with no zero-point, thermal or entropy terms and no spin–orbit coupling. They hold for this slab and coverage, and the slab's size wasn't varied for this case.", "These are differences between minima. No barrier was calculated, nor any decomposition of the ligands, and each gas is the one written molecule, though some would condense or form larger ones."], "doubts": ["Its metal atoms are sixfold, under a closed layer of bridging F, so it's probably far less reactive than a rough fluorinated surface."], "values": [{"quantity": "energy to take up the last ligand from its acid", "definition": "[the surface with 2 Cl on its Al atom and 2 F fewer] + HCl → [the surface with 3 Cl on its Al atom and 3 F fewer] + HF", "eV": {"r²SCAN+rVV10": 1.44, "HSE06-D3(BJ)": 1.2, "rev-vdW-DF2": 1.35, "ωB97M-V": 1.33}}, {"quantity": "energy for the atom to leave with its ligands", "definition": "[the surface with 3 Cl on its Al atom and 3 F fewer] → [the surface without its Al atom and 3 F] + AlCl₃", "eV": {"r²SCAN+rVV10": 1.6, "HSE06-D3(BJ)": 1.8, "rev-vdW-DF2": 1.0, "RPBE": -1.31, "ωB97M-V": 1.68}, "agreement": "The 4 methods with dispersion agree on the sign, and span 0.80 eV, or 50% of r²SCAN+rVV10's value. RPBE, without dispersion, has the opposite sign to r²SCAN+rVV10."}, {"quantity": "energy for the atom to leave as its plain halide", "definition": "[the starting surface] → [the surface without its Al atom and 3 F] + AlF₃", "eV": {"r²SCAN+rVV10": 4.86, "HSE06-D3(BJ)": 4.6, "rev-vdW-DF2": 4.01, "RPBE": 2.45, "ωB97M-V": 4.67}, "agreement": "The 4 methods with dispersion agree on the sign, and span 0.85 eV, or 17% of r²SCAN+rVV10's value. RPBE, without dispersion, has the same sign as r²SCAN+rVV10."}, {"quantity": "energy of the whole removal from this site", "definition": "[the starting surface] + 3 HCl → [the surface without its Al atom and 3 F] + AlCl₃ + 3 HF", "eV": {"r²SCAN+rVV10": 5.53, "HSE06-D3(BJ)": 5.07, "rev-vdW-DF2": 4.73, "RPBE": 3.07, "ωB97M-V": 5.33}, "agreement": "The 4 methods with dispersion agree on the sign, and span 0.80 eV, or 14% of r²SCAN+rVV10's value. RPBE, without dispersion, has the same sign as r²SCAN+rVV10."}, {"quantity": "dimerisation energy of the product", "definition": "2 AlCl₃ → (AlCl₃)₂", "eV": {"r²SCAN+rVV10": -1.44, "HSE06-D3(BJ)": -1.43, "rev-vdW-DF2": -1.26, "RPBE": -0.91, "ωB97M-V": -1.37}, "agreement": "The 4 methods with dispersion agree on the sign, and span 0.18 eV, or 12% of r²SCAN+rVV10's value. RPBE, without dispersion, has the same sign as r²SCAN+rVV10."}, {"quantity": "energy to take up the last ligand from another reagent", "definition": "[the surface with 2 Cl on its Al atom and 2 F fewer] + SiCl₄ → [the surface with 3 Cl on its Al atom and 3 F fewer] + SiFCl₃", "eV": {"r²SCAN+rVV10": 0.89, "HSE06-D3(BJ)": 0.76, "rev-vdW-DF2": 0.87, "ωB97M-V": 0.81}}, {"quantity": "energy of the whole removal from this site by that reagent", "definition": "[the starting surface] + 3 SiCl₄ → [the surface without its Al atom and 3 F] + AlCl₃ + 3 SiFCl₃", "eV": {"r²SCAN+rVV10": 3.9, "HSE06-D3(BJ)": 3.77, "rev-vdW-DF2": 3.29, "RPBE": 1.68, "ωB97M-V": 3.76}, "agreement": "The 4 methods with dispersion agree on the sign, and span 0.61 eV, or 16% of r²SCAN+rVV10's value. RPBE, without dispersion, has the same sign as r²SCAN+rVV10."}], "notes": ["In the search for the surface with 2 Cl on its Al atom and 2 F fewer, the learned potential met a form 0.20 eV below its own lowest, in which a ligand was no longer bonded to the reacting atom, and which DFT didn't calculate. That form was passed over, so the state may be metastable.", "In the search for the surface with 3 Cl on its Al atom and 3 F fewer, the learned potential met a form 0.24 eV below its own lowest, in which a ligand was no longer bonded to the reacting atom, and which DFT didn't calculate. That form was passed over, so the state may be metastable."], "states": {"about": "All of these are r²SCAN+rVV10's, unless a key names another method. An atom's number is its place in the cell, and a bonded neighbour is any atom within about 1.3 times the sum of the covalent radii. A slab's gap and edges are those of the whole thin slab at its k-points, surface states and underside included, so they aren't the material's own. Where a molecule has no bound empty level, its LUMO is a state of its box. The dipole is the whole cell's, and is positive where its positive end is on top. Numbers differ from state to state. Positions are those of the reacting atom, its ligands and their bonded neighbours, or of the atoms around a vacancy, with the vacuum along +z.", "each": [{"state": "the starting surface", "formula": "Al₄₂O₄₂F₄₂", "bonded_neighbours_Å": {"Al104": "F113 1.76, F116 1.76, F120 1.76, O79 1.92, O74 1.92, O73 1.92"}, "bonds_that_tie_it_to_the_surface_Å": {"Al104": [1.76, 1.76, 1.76, 1.92, 1.92, 1.92]}, "bader_charges_e": {"Al104": 2.62}, "gap_eV": {"r²SCAN+rVV10": 7.71, "HSE06-D3(BJ)": 8.7}, "band_edges_from_the_vacuum_eV": {"r²SCAN+rVV10": {"highest_filled": -9.32, "lowest_empty": -1.61}, "HSE06-D3(BJ)": {"highest_filled": -10.19, "lowest_empty": -1.5}}, "dipole_e_Å": -0.04, "positions_Å": "O73 1.11 0.96 10.24; O74 0.28 -1.44 10.24; O79 -1.39 0.48 10.24; Al104 0.00 0.00 11.48; F113 1.52 -0.31 12.31; F116 -1.03 -1.15 12.31; F120 -0.49 1.47 12.31"}, {"state": "the surface with 2 Cl on its Al atom and 2 F fewer", "formula": "Al₄₂O₄₂Cl₂F₄₀", "bonded_neighbours_Å": {"Al104": "F115 1.77, O79 1.93, O74 1.93, O73 1.94, Cl126 2.20, Cl125 2.21"}, "bonds_that_tie_it_to_the_surface_Å": {"Al104": [1.77, 1.93, 1.93, 1.94]}, "ligands'_bonds_to_metal_atoms_Å": ["Cl: Cl125–Al95 2.35, Cl125–Al104 2.21", "Cl: Cl126–Al92 2.32, Cl126–Al104 2.20"], "rise_from_its_starting_place_Å": 0.08, "bader_charges_e": {"Al104": 2.57, "Cl125": -0.81, "Cl126": -0.81, "sum over the ligands": -1.62}, "gap_eV": {"r²SCAN+rVV10": 6.73, "HSE06-D3(BJ)": 7.54}, "dipole_e_Å": -0.07}, {"state": "the surface with 3 Cl on its Al atom and 3 F fewer", "formula": "Al₄₂O₄₂Cl₃F₃₉", "other_starts_relaxed_by_dft_lie_higher_by_eV": [0.49, 0.61], "bonded_neighbours_Å": {"Al104": "O74 1.94, O79 1.94, O73 1.94, Cl125 2.21, Cl126 2.21, Cl124 2.21"}, "bonds_that_tie_it_to_the_surface_Å": {"Al104": [1.94, 1.94, 1.94]}, "ligands'_bonds_to_metal_atoms_Å": ["Cl: Cl124–Al92 2.32, Cl124–Al104 2.21", "Cl: Cl125–Al96 2.32, Cl125–Al104 2.21", "Cl: Cl126–Al95 2.32, Cl126–Al104 2.21"], "rise_from_its_starting_place_Å": 0.11, "bader_charges_e": {"Al104": 2.55, "Cl124": -0.81, "Cl125": -0.81, "Cl126": -0.81, "sum over the ligands": -2.43}, "gap_eV": {"r²SCAN+rVV10": 6.75, "HSE06-D3(BJ)": 7.55}, "band_edges_from_the_vacuum_eV": {"r²SCAN+rVV10": {"highest_filled": -8.39, "lowest_empty": -1.64}, "HSE06-D3(BJ)": {"highest_filled": -9.07, "lowest_empty": -1.51}}, "dipole_e_Å": -0.08}, {"state": "HCl", "formula": "HCl", "bonded_neighbours_Å": {"H1": "Cl2 1.28"}, "bader_charges_e": {"H1": 0.29, "Cl2": -0.29}}, {"state": "HF", "formula": "HF", "bonded_neighbours_Å": {"H1": "F2 0.92"}, "bader_charges_e": {"H1": 0.72, "F2": -0.72}}, {"state": "the surface without its Al atom and 3 F", "formula": "Al₄₁O₄₂F₃₉", "bonded_neighbours_Å": {"O74": "Al96 1.75, Al70 1.79, Al62 1.88", "O79": "Al92 1.75, Al69 1.79, Al62 1.88", "O73": "Al95 1.75, Al67 1.79, Al62 1.88", "Al96": "O74 1.75, O78 1.82, O83 1.86, F112 1.85, F118 1.86", "Al92": "O79 1.75, O76 1.82, O82 1.86, F106 1.85, F116 1.86", "Al95": "O73 1.75, O81 1.82, O88 1.86, F115 1.85, F111 1.86", "F116": "Al103 1.78, Al92 1.86", "F111": "Al99 1.78, Al95 1.86"}, "gap_eV": {"r²SCAN+rVV10": 6.72, "HSE06-D3(BJ)": 7.78}, "dipole_e_Å": 0.28, "positions_Å": "O73 7.45 11.89 10.23; O74 6.58 9.39 10.23; O79 4.84 11.39 10.23; Al92 4.46 12.93 10.98; Al95 8.96 11.46 10.98; Al96 5.44 8.29 10.98; F111 8.82 12.80 12.26; F116 3.37 12.13 12.26"}, {"state": "AlCl₃", "formula": "AlCl₃", "bonded_neighbours_Å": {"Al1": "Cl3 2.07, Cl2 2.07, Cl4 2.07"}, "bader_charges_e": {"Al1": 2.44, "Cl2": -0.81, "Cl3": -0.81, "Cl4": -0.81}, "homo_lumo_gap_eV": {"r²SCAN+rVV10": 6.52, "HSE06-D3(BJ)": 7.15}, "positions_Å": "Al1 7.82 7.93 7.70; Cl2 9.74 7.46 7.12; Cl3 6.27 7.79 6.35; Cl4 7.44 8.53 9.64"}, {"state": "AlF₃", "formula": "AlF₃", "bonded_neighbours_Å": {"Al1": "F4 1.63, F3 1.63, F2 1.63"}, "bader_charges_e": {"Al1": 2.6, "F4": -0.87}}, {"state": "(AlCl₃)₂", "formula": "Al₂Cl₆", "other_starts_relaxed_by_dft_lie_higher_by_eV": [0.0], "bonded_neighbours_Å": {"Al1": "Cl3 2.07, Cl2 2.07, Cl4 2.26, Cl7 2.26", "Al5": "Cl8 2.07, Cl6 2.07, Cl7 2.26, Cl4 2.26"}, "bader_charges_e": {"Al1": 2.47, "Al5": 2.47, "Cl8": -0.81}}, {"state": "SiCl₄", "formula": "SiCl₄", "bonded_neighbours_Å": {"Si1": "Cl3 2.02, Cl2 2.02, Cl5 2.02, Cl4 2.02"}, "bader_charges_e": {"Si1": 3.03, "Cl5": -0.76}}, {"state": "SiFCl₃", "formula": "SiCl₃F", "bonded_neighbours_Å": {"Si1": "F2 1.57, Cl3 2.01, Cl4 2.01, Cl5 2.01"}, "bader_charges_e": {"Si1": 3.14, "F2": -0.86, "Cl5": -0.76}}]}, "run_times": ["r²SCAN+rVV10 relaxation in our DFT code, with the learned potential PET-MAD choosing the steps, 7 runs (122 to 126 atoms): 31 to 76 s each on 16 vCPUs (AMD EPYC).", "r²SCAN+rVV10 single point in our DFT code, with a search for lower electronic states, 7 runs (122 to 126 atoms): 44 to 105 s each on 16 vCPUs (AMD EPYC, Intel Xeon).", "search for low forms with the learned potential PET-MAD and D3(BJ), 9 runs (122 to 126 atoms): 1,216 to 4,270 s each on 16 vCPUs (AMD EPYC, Intel Xeon).", "search for low forms with the learned potential PET-MAD and D3(BJ) (126 atoms): 1,660 s on 32 vCPUs (Intel Xeon).", "rev-vdW-DF2 single point in our DFT code, with a search for lower electronic states, 5 runs (122 to 126 atoms): 33 to 85 s each on 16 vCPUs (AMD EPYC, Intel Xeon).", "RPBE single point in our DFT code, with a search for lower electronic states, 5 runs (122 to 126 atoms): 27 to 41 s each on 16 vCPUs (AMD EPYC).", "HSE06-D3(BJ) single point in our DFT code, with a search for lower electronic states, 5 runs (122 to 126 atoms): 11 to 20 s each on one H200.", "ωB97M-V single point in our DFT code, with a search for lower electronic states, 5 runs (122 to 126 atoms): 25 to 30 s each on one H200.", "search for a molecule's low forms with the learned potential OrbMol-v2, 7 runs (2 to 7 atoms): 9 to 23 s each on 8 vCPUs (AMD EPYC).", "r²SCAN+rVV10 relaxation of a molecule in our DFT code, with the learned potential OrbMol-v2 choosing the steps, 8 runs (2 to 8 atoms): 12 to 18 s each on 16 vCPUs (AMD EPYC).", "r²SCAN+rVV10 single point of a molecule in our DFT code, with a search for lower electronic states, 8 runs (2 to 8 atoms): 29 to 50 s each on 8 vCPUs (AMD EPYC).", "rev-vdW-DF2 single point of a molecule in our DFT code, with a search for lower electronic states, 7 runs (2 to 8 atoms): 18 to 28 s each on 8 vCPUs (AMD EPYC).", "RPBE single point of a molecule in our DFT code, with a search for lower electronic states, 7 runs (2 to 8 atoms): 9 to 16 s each on 8 vCPUs (AMD EPYC).", "HSE06-D3(BJ) single point of a molecule in our DFT code, with a search for lower electronic states, 6 runs (2 to 5 atoms): 17 to 28 s each on 8 vCPUs (AMD EPYC).", "ωB97M-V single point of a molecule in our DFT code, with a search for lower electronic states, 6 runs (2 to 5 atoms): 54 to 99 s each on 8 vCPUs (AMD EPYC).", "HSE06-D3(BJ) single point of a molecule in our DFT code, with a search for lower electronic states (8 atoms): 11 s on one H200.", "ωB97M-V single point of a molecule in our DFT code, with a search for lower electronic states (8 atoms): 18 s on one H200."]}